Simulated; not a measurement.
{"formula": "SrFe2AsN", "space_group": "Cmcm", "property": "magnetic ground state among collinear orders", "method": {"name": "r²SCAN", "program": "dft", "known_error": "On metals of V to Ni other than oxides and halides in our tests, it told rightly whether a magnet has a net moment or is an antiferromagnet in 82 of 96, made strong magnets' net moments 14% too large on average, and gave moments to 13 of 22 that have no magnetic order. Its competing phases and elements may have used any of our builds. Put on one zero, their energies agreed within 0.13 meV per atom in nine of ten, but about one magnetic run in fifty ended in another state."}, "notes": ["The moments are spins alone, and a site's is that within a sphere whose radius is about 0.4 of its atom's shortest bond.", "Plain r²SCAN's moments in the antiferromagnetic metals that we tested were about right where the measured ones are large, but 1 to 2 μB too high where those are about 2 μB or less. Plain r²SCAN also gives moments, small or large, to many metals that have no magnetic order."], "caution": "Some of these results are doubtful; see the notes after them.", "structure": {"cell": {"a": 3.797, "b": 11.11, "c": 7.375}, "sites": [["Sr", "4c", 0, 0.4582, 0.25], ["Fe", "8f", 0, 0.1625, 0.0503], ["As", "4c", 0, 0.7317, 0.25], ["N", "4a", 0, 0, 0]], "relaxed_in": "r²SCAN", "starting_structure": "a calculated one, made by putting other elements into a structure from the Materials Project or the Crystallography Open Database and relaxing it with the learned potential PET-OMat"}, "values": {"magnetic_order": "antiferromagnetic", "kind_of_order_is_decided_in_this_method": true, "net_moment_μB_per_formula_unit": 0.0, "site_moments_μB": {"Fe": [2.61, -2.61]}, "list_of_orders": [{"order": "the ground state's order (spins opposed in all of the Fe–Fe pairs at 2.75 Å, none at 2.84 Å and all at 3.81 Å)", "energy_meV_per_magnetic_atom": -299}, {"order": "spins opposed in none of the Fe–Fe pairs at 2.75 Å, half at 2.84 Å and all at 3.81 Å", "energy_meV_per_magnetic_atom": -249}, {"order": "spins opposed in all of the Fe–Fe pairs at 2.75 Å, half at 2.84 Å and all at 3.81 Å", "energy_meV_per_magnetic_atom": -208}, {"order": "spins opposed in none of the Fe–Fe pairs at 2.75 Å, none at 2.84 Å and all at 3.81 Å", "energy_meV_per_magnetic_atom": -193}, {"order": "parallel spins", "energy_meV_per_magnetic_atom": 0}]}, "ground_state": {"method": "r²SCAN", "program": "dft", "energy_above_hull_meV_per_atom": 37}, "notes_on_the_results": {"notes": ["By their coarse meshes of k-points, the list's energies can be several meV off.", "Spins are parallel out to 2.82 Å, and opposed in all of the Fe–Fe pairs at 2.95 Å and in all at 3.69 Å. The pairs that N bridges at over 140° are Fe–N–Fe at 3.69 Å (180°), all opposed.", "This is the lowest state found from 14 collinear starts. The list's distances and energies, per Fe, are from rougher runs with fewer k-points, on the structure relaxed from parallel spins. With the two compared states relaxed and with the full k-points, this state lies 357 meV per Fe below parallel spins. The list leaves out further states, from −160 up.", "The ground state's bands, in r²SCAN, touch or overlap only slightly, and that functional can close a real gap."]}}